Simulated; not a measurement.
{"formula": "Ti2CuB2", "space_group": "Cmmm", "property": "relaxed structure and formation energy", "method": {"name": "r²SCAN", "program": "dft", "known_error": "On alloys and other crystals with few anions or none in our tests, it missed measured formation enthalpies by 0.05 eV per atom and volumes by 1.5% on average. Its competing phases and elements may have used any of our builds. Put on one zero, their energies agreed within 0.13 meV per atom in nine of ten, but about one magnetic run in fifty ended in another state."}, "notes": ["A learned potential took the relaxation's first steps, and DFT finished it. No distortion of lower symmetry was looked for, except any that an order of spins or orbitals brings, so the crystal may be unstable against one.", "The hull is built from a list of measured and predicted phases of these elements, in the same method. Most of those were relaxed by a learned potential and then loosely by DFT, which in a few left the potential's cell as it was.", "In our tests the cohesive energies of 22 transition metals missed by 0.4 eV per atom on average, and a compound carries its elements' errors in proportion.", "The states at the Fermi level are averaged over about 0.1 eV.", "The formation energy is relative to ω-Ti (lower in r²SCAN than its usual form), fcc Cu and α-rhombohedral B.", "Our list of phases has no other structure of this formula, so none was compared."], "values": {"formation_energy_eV_per_atom": -0.708, "energy_above_hull_meV_per_atom": 25, "cohesive_energy_eV_per_atom": 5.84, "band_gap_eV": 0.0, "states_at_fermi_level_per_eV_per_atom": 0.36, "unenhanced_sommerfeld_coefficient_mJ_per_K2_per_mol_of_atoms": 0.84, "density_g_per_cm3": 5.58, "volume_Å3_per_atom": 10.76, "magnetic_order": "none", "dimensions_of_bonding": 3, "is_polar": false, "nearest_neighbours_Å": {"B–B": 1.76, "Cu–B": 2.24, "Ti–B": 2.34}, "neighbours": {"Ti": "6 B (2 at 2.34 and 4 at 2.35 Å), 4 Cu at 2.70 Å and 7 Ti at 2.81 to 3.31 Å", "Cu": "2 B at 2.24 Å (180° apart) and 8 Ti at 2.70 Å", "B": "2 B at 1.76 Å (117° apart), 1 Cu at 2.24 Å and 6 Ti (2 at 2.34 and 4 at 2.35 Å)"}, "shortest_distances_of_other_pairs_Å": {"Cu–Cu": 3.01}, "lowest_mixture_of_other_formulas": [{"formula": "Ti3B4", "space_group": "Immm", "share_of_atoms": 0.7, "formation_energy_eV_per_atom": -0.993, "structure_is_from": "the Materials Project"}, {"formula": "TiCu2", "space_group": "Cmcm", "share_of_atoms": 0.3, "formation_energy_eV_per_atom": -0.129, "structure_is_from": "the Materials Project"}], "energy_above_that_mixture_meV_per_atom": 25}, "structure": {"cell": {"a": 3.008, "b": 10.8, "c": 3.312}, "sites": [["Ti", "4i", 0, 0.1399, 0], ["Cu", "2c", 0.5, 0, 0.5], ["B", "4j", 0, 0.2923, 0.5]], "relaxed_in": "r²SCAN", "before_relaxation": {"source": "a calculated one from the Open Quantum Materials Database", "space_group": "Cmmm", "cell": {"a": 3.022, "b": 10.905, "c": 3.306}, "sites": [["Ti", "4i", 0, 0.1398, 0], ["Cu", "2c", 0.5, 0, 0.5], ["B", "4j", 0, 0.2913, 0.5]]}}, "notes_on_the_results": {"notes": ["No lower state came from starting with parallel or opposed spins."]}, "run_times": {"relaxation_and_ground_state": ["The learned potential PET-MAD, first guess at the structure, which DFT may not use (5 atoms): 11 s on 4 vCPUs (AMD EPYC).", "r²SCAN single point, 9 runs: from 5 s (5 atoms, 576 k-points, light settings) to 16 s (10 atoms, 288 k-points, spin-polarised, light settings) on 4 vCPUs (AMD EPYC), summing to 89 s.", "r²SCAN single point, 2 runs (10 atoms, 288 k-points, spin-polarised, light settings): 7 s each on 16 vCPUs (AMD EPYC).", "r²SCAN relaxation (5 atoms, 720 k-points, 7 steps): 14 s on 4 vCPUs (AMD EPYC).", "r²SCAN relaxation (5 atoms, 1,728 k-points, 5 steps): 10 s on 16 vCPUs (AMD EPYC).", "r²SCAN single point with band energies (5 atoms, 900 k-points, bands at 600 k-points): 13 s on 4 vCPUs (AMD EPYC).", "Together these used 15 vCPU-minutes."]}}